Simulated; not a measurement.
{"series": "O (off-centre in a vacancy of Ir) paired with another guest in Ir", "what_changes": "the other guest", "about": "These values are gathered from the members' own records, and the series may have further members that aren't given here. A pair of members is compared in the methods that have both. The methods disagree on it if two put it in opposite orders, each by more than any stated margin, and it's otherwise too close to tell if one is within that margin. Signs are counted likewise. A percentage is null where the mean size is within the margin. Agreement between methods doesn't show that they're right.", "quantities": [{"quantity": "the greatest binding energy among the forms calculated, positive where the two attract, in eV", "methods_and_checks": ["Plane-wave PAW DFT in VASP 6.6.1, at 0 K and with no zero-point energy, in one periodic supercell of the ideal crystal. The learned potential PET-MAD proposed starts, and r²SCAN relaxed them. PBEsol and RPBE are single points on those structures, scaled to each one's own volume, and might themselves prefer others. All three share r²SCAN's corrections for a denser k-mesh and for elastic images. Against five measured pairs of substitutional metals in Cu and Ag, r²SCAN's mean error is 0.03 eV (29%), and it missed our mark on their differences, so close members may be out of order. It binds six measured pairs with interstitial guests in Nb and Ta 8 to 80% too weakly, which met our mark for two interstitials, and missed it for an interstitial with a substitutional guest. Compounds haven't been checked. In three tests in Al and Cu, a larger cell moved r²SCAN's values by 0.001 to 0.08 eV (2 to 60%)."], "members": [{"member": "Al (in place of Ir)", "note": "r²SCAN's are 1.79 Å apart. Its own record lists doubts.", "r²SCAN": 0.94, "PBEsol": 0.86, "RPBE": 0.867}, {"member": "C (between the sites)", "note": "r²SCAN's are 1.30 Å apart. Its own record lists doubts.", "r²SCAN": 1.238, "PBEsol": 1.383, "RPBE": 1.088}, {"member": "Cl (off-centre in a vacancy of Ir)", "note": "r²SCAN's are 2.69 Å apart. Its own record lists doubts.", "r²SCAN": 1.935, "PBEsol": 1.74, "RPBE": 1.717}, {"member": "Cu (in place of Ir)", "note": "r²SCAN's are 1.92 Å apart. Its own record lists doubts.", "r²SCAN": 0.229, "PBEsol": 0.221, "RPBE": 0.2}, {"member": "F (off-centre in a vacancy of Ir)", "note": "r²SCAN's are 2.28 Å apart. Its own record lists doubts.", "r²SCAN": 1.489, "PBEsol": 1.365, "RPBE": 1.38}, {"member": "H (between the sites)", "note": "r²SCAN's are 2.38 Å apart. Its own record lists doubts.", "r²SCAN": 0.988, "PBEsol": 0.918, "RPBE": 0.873}, {"member": "Mn (in place of Ir)", "note": "r²SCAN's are 1.84 Å apart. Its own record lists doubts.", "r²SCAN": 0.621, "PBEsol": 0.654, "RPBE": 0.613}, {"member": "N (between the sites)", "note": "r²SCAN's are 2.36 Å apart. Its own record lists doubts.", "r²SCAN": 0.812, "PBEsol": 0.976, "RPBE": 0.815}, {"member": "O (off-centre in a vacancy of Ir)", "note": "r²SCAN's are 2.29 Å apart. Its own record lists doubts.", "r²SCAN": 0.705, "PBEsol": 0.755, "RPBE": 0.756}, {"member": "Ru (in place of Ir)", "note": "r²SCAN's are 1.97 Å apart. Its own record lists doubts.", "r²SCAN": 0.235, "PBEsol": 0.238, "RPBE": 0.217}, {"member": "S (off-centre in a vacancy of Ir)", "note": "r²SCAN's are 2.82 Å apart. Its own record lists doubts.", "r²SCAN": 0.96, "PBEsol": 0.935, "RPBE": 0.878}, {"member": "Si (in place of Ir)", "note": "r²SCAN's are 1.70 Å apart. Its own record lists doubts.", "r²SCAN": 1.339, "PBEsol": 1.234, "RPBE": 1.248}, {"member": "Ti (in place of Ir)", "note": "r²SCAN's are 1.87 Å apart. Its own record lists doubts.", "r²SCAN": 0.824, "PBEsol": 0.794, "RPBE": 0.778}], "agreement": {"margin": 0.02, "all methods": {"on_each_member's_sign": {"agree": 13, "disagree": 0}, "on_each_pair's_order": {"agree": 68, "disagree": 4, "too_close_to_tell": 6}}, "PBEsol against r²SCAN": {"on_each_member's_sign": {"agree": 13, "disagree": 0}, "on_each_pair's_order": {"agree": 69, "disagree": 4, "too_close_to_tell": 5}, "mean_difference": -0.0186, "mean_absolute_difference_as_percent_of_the_mean_size": 8.4, "mean_absolute_difference_in_changes_between_members_as_percent_of_their_mean_size": 21.6}, "RPBE against r²SCAN": {"on_each_member's_sign": {"agree": 13, "disagree": 0}, "on_each_pair's_order": {"agree": 73, "disagree": 0, "too_close_to_tell": 5}, "mean_difference": -0.0681, "mean_absolute_difference_as_percent_of_the_mean_size": 8.1, "mean_absolute_difference_in_changes_between_members_as_percent_of_their_mean_size": 15.1}}}, {"quantity": "the binding energy of the closest form calculated (r²SCAN's lowest of any within 0.15 Å of the least distance), positive where the two attract, in eV", "methods_and_checks": ["Plane-wave PAW DFT in VASP 6.6.1, at 0 K and with no zero-point energy, in one periodic supercell of the ideal crystal. The learned potential PET-MAD proposed starts, and r²SCAN relaxed them. PBEsol and RPBE are single points on those structures, scaled to each one's own volume, and might themselves prefer others. All three share r²SCAN's corrections for a denser k-mesh and for elastic images. Against five measured pairs of substitutional metals in Cu and Ag, r²SCAN's mean error is 0.03 eV (29%), and it missed our mark on their differences, so close members may be out of order. It binds six measured pairs with interstitial guests in Nb and Ta 8 to 80% too weakly, which met our mark for two interstitials, and missed it for an interstitial with a substitutional guest. Compounds haven't been checked. In three tests in Al and Cu, a larger cell moved r²SCAN's values by 0.001 to 0.08 eV (2 to 60%)."], "members": [{"member": "Al (in place of Ir)", "note": "r²SCAN's are 1.79 Å apart. Its own record lists doubts.", "r²SCAN": 0.94, "PBEsol": 0.86, "RPBE": 0.867}, {"member": "C (between the sites)", "note": "r²SCAN's are 1.30 Å apart. Its own record lists doubts.", "r²SCAN": 1.238, "PBEsol": 1.383, "RPBE": 1.088}, {"member": "Cl (off-centre in a vacancy of Ir)", "note": "r²SCAN's are 2.23 Å apart. Its own record lists doubts.", "r²SCAN": 0.897, "PBEsol": 0.925, "RPBE": 0.873}, {"member": "Cu (in place of Ir)", "note": "r²SCAN's are 1.92 Å apart. Its own record lists doubts.", "r²SCAN": 0.229, "PBEsol": 0.221, "RPBE": 0.2}, {"member": "F (off-centre in a vacancy of Ir)", "note": "r²SCAN's are 2.28 Å apart. Its own record lists doubts.", "r²SCAN": 1.489, "PBEsol": 1.365, "RPBE": 1.38}, {"member": "H (between the sites)", "note": "r²SCAN's are 2.06 Å apart. Its own record lists doubts.", "r²SCAN": 0.972, "PBEsol": 0.88, "RPBE": 0.848}, {"member": "Mn (in place of Ir)", "note": "r²SCAN's are 1.84 Å apart. Its own record lists doubts.", "r²SCAN": 0.621, "PBEsol": 0.654, "RPBE": 0.613}, {"member": "N (between the sites)", "note": "r²SCAN's are 2.36 Å apart. Its own record lists doubts.", "r²SCAN": 0.812, "PBEsol": 0.976, "RPBE": 0.815}, {"member": "O (off-centre in a vacancy of Ir)", "note": "r²SCAN's are 2.29 Å apart. Its own record lists doubts.", "r²SCAN": 0.705, "PBEsol": 0.755, "RPBE": 0.756}, {"member": "Ru (in place of Ir)", "note": "r²SCAN's are 1.97 Å apart. Its own record lists doubts.", "r²SCAN": 0.235, "PBEsol": 0.238, "RPBE": 0.217}, {"member": "S (off-centre in a vacancy of Ir)", "note": "r²SCAN's are 2.11 Å apart. Its own record lists doubts.", "r²SCAN": 0.9, "PBEsol": 0.935, "RPBE": 0.878}, {"member": "Si (in place of Ir)", "note": "r²SCAN's are 1.70 Å apart. Its own record lists doubts.", "r²SCAN": 1.339, "PBEsol": 1.234, "RPBE": 1.248}, {"member": "Ti (in place of Ir)", "note": "r²SCAN's are 1.87 Å apart. Its own record lists doubts.", "r²SCAN": 0.824, "PBEsol": 0.794, "RPBE": 0.778}], "agreement": {"margin": 0.02, "all methods": {"on_each_member's_sign": {"agree": 13, "disagree": 0}, "on_each_pair's_order": {"agree": 64, "disagree": 9, "too_close_to_tell": 5}}, "PBEsol against r²SCAN": {"on_each_member's_sign": {"agree": 13, "disagree": 0}, "on_each_pair's_order": {"agree": 64, "disagree": 9, "too_close_to_tell": 5}, "mean_difference": 0.00146, "mean_absolute_difference_as_percent_of_the_mean_size": 8.0, "mean_absolute_difference_in_changes_between_members_as_percent_of_their_mean_size": 24.3}, "RPBE against r²SCAN": {"on_each_member's_sign": {"agree": 13, "disagree": 0}, "on_each_pair's_order": {"agree": 70, "disagree": 2, "too_close_to_tell": 6}, "mean_difference": -0.0492, "mean_absolute_difference_as_percent_of_the_mean_size": 6.7, "mean_absolute_difference_in_changes_between_members_as_percent_of_their_mean_size": 15.5}}}]}